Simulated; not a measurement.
{"formula": "TaNbW", "space_group": "Cmcm", "property": "Bader charges", "method": {"name": "r²SCAN, with Bader's analysis of the density", "program": "our DFT code", "known_error": "In our tests on over 100 crystals, our DFT code's and VASP's mean charges of an element differed by 0.01 e in the median, and by about 0.3 e at most, in perchlorates, where our DFT code's match a calculation with all the electrons."}, "notes": ["A Bader charge is not an oxidation state: in a salt it's usually smaller, and in an alloy it also counts how the atoms share the space.", "Our own script averages the atoms' charges, and gives any maximum of the density on a bond between two like atoms of a non-metal or metalloid to those atoms.", "Electrons between the atoms, as in an electride, count as an atom's unless the density has a maximum there.", "The values leave out spin–orbit coupling."], "values": {"mean_charges_e": {"Ta": 0.29, "Nb": 0.49, "W": -0.78}, "mean_basin_volumes_Å3": {"Ta": 16.7, "Nb": 15.4, "W": 19.5}}, "structure": {"cell": {"a": 4.587, "b": 9.82, "c": 4.59}, "sites": [["Ta", "4c", 0, 0.0887, 0.25], ["Nb", "4c", 0, 0.4108, 0.25], ["W", "4c", 0, 0.7507, 0.25]], "relaxed_in": "r²SCAN", "starting_structure": "a calculated one from the Alexandria database"}, "ground_state": {"method": "r²SCAN", "program": "our DFT code", "energy_above_hull_meV_per_atom": 22, "magnetic_order": "none"}, "run_times": {"this_property": ["Our DFT code, r²SCAN single point with Bader charges (6 atoms, 900 k-points): 62 s on 4 vCPUs (Intel Xeon)."]}}